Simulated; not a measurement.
{"series": "Knocking Cl off Si(111), with one Cl on each top Si atom, from atom 63", "what_changes": "the kick's angle from the normal, at one azimuth", "about": "These values are gathered from the members' own records, and the series may have further members that aren't given here. A pair of members is compared in the methods that have both. The methods disagree on it if two put it in opposite orders, each by more than any stated margin, and it's otherwise too close to tell if one is within that margin. Signs are counted likewise. A percentage is null where the mean size is within the margin. Agreement between methods doesn't show that they're right.", "quantities": [{"quantity": "the least kick that takes it off, in eV", "methods_and_checks": ["Molecular dynamics in r²SCAN in VASP, on few k-points, with each threshold found to within 3%. Where surfaces are compared, each has one site, chosen for its few bonds to the host, and beside a foreign atom if any is. It needn't be the easiest site. A group's atoms all get the same velocity, and the threshold for a recoil of just one of them could be quite different. A sample was searched again in other functionals. Three thresholds in r²SCAN were checked against electron-beam damage. A threshold's largest part is the energy to free an atom, which was checked by 24 elements' cohesive energies, without zero-point or spin–orbit terms. In r²SCAN those are a mean of 0.36 eV (6%) off, and the differences between elements 0.51 eV (25%), of which 94% have the right sign. The three thresholds meet the marks that were set beforehand, but those differences miss theirs, of 20%, so a comparison between elemental solids is rough."], "members": [{"member": "0°", "r²SCAN": 4.86}, {"member": "25°", "r²SCAN": 5.23}, {"member": "50°", "r²SCAN": 6.02}]}, {"quantity": "the frozen removal energy, in eV", "methods_and_checks": ["In VASP, on few k-points. The energy to take the kicked atoms far away with every atom frozen, theirs and the slab's, as single points on the r²SCAN structure. The slab and the free atoms are each neutral, and each the lowest that a few starting spins led to. The other methods start from r²SCAN's electronic states, and only rVV10 has long-range dispersion. Nothing relaxes, so it's more than a desorption energy. It can't be measured."], "members": [{"member": "0°", "r²SCAN": 4.02, "r²SCAN+rVV10": 4.17, "PBEsol": 4.29, "RPBE": 3.68, "HSE06": 3.99}, {"member": "25°", "r²SCAN": 4.02, "r²SCAN+rVV10": 4.17, "PBEsol": 4.29, "RPBE": 3.68, "HSE06": 3.99}, {"member": "50°", "r²SCAN": 4.02, "r²SCAN+rVV10": 4.17, "PBEsol": 4.29, "RPBE": 3.68, "HSE06": 3.99}], "agreement": {"margin": 0.1, "all methods": {"on_each_member's_sign": {"agree": 3, "disagree": 0}, "on_each_pair's_order": {"agree": 0, "disagree": 0, "too_close_to_tell": 3}}, "r²SCAN+rVV10 against r²SCAN": {"on_each_member's_sign": {"agree": 3, "disagree": 0}, "on_each_pair's_order": {"agree": 0, "disagree": 0, "too_close_to_tell": 3}, "mean_difference": 0.15, "mean_absolute_difference_as_percent_of_the_mean_size": 3.7, "mean_absolute_difference_in_changes_between_members_as_percent_of_their_mean_size": null}, "PBEsol against r²SCAN": {"on_each_member's_sign": {"agree": 3, "disagree": 0}, "on_each_pair's_order": {"agree": 0, "disagree": 0, "too_close_to_tell": 3}, "mean_difference": 0.27, "mean_absolute_difference_as_percent_of_the_mean_size": 6.7, "mean_absolute_difference_in_changes_between_members_as_percent_of_their_mean_size": null}, "RPBE against r²SCAN": {"on_each_member's_sign": {"agree": 3, "disagree": 0}, "on_each_pair's_order": {"agree": 0, "disagree": 0, "too_close_to_tell": 3}, "mean_difference": -0.34, "mean_absolute_difference_as_percent_of_the_mean_size": 8.5, "mean_absolute_difference_in_changes_between_members_as_percent_of_their_mean_size": null}, "HSE06 against r²SCAN": {"on_each_member's_sign": {"agree": 3, "disagree": 0}, "on_each_pair's_order": {"agree": 0, "disagree": 0, "too_close_to_tell": 3}, "mean_difference": -0.03, "mean_absolute_difference_as_percent_of_the_mean_size": 0.7, "mean_absolute_difference_in_changes_between_members_as_percent_of_their_mean_size": null}}}]}